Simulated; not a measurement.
{"formula": "Lu3Ga5O12", "space_group": "Ia-3d", "property": "Bader charges", "method": {"name": "r²SCAN, with Bader's analysis of the density", "program": "our DFT code", "known_error": "In our tests on over 100 crystals, our DFT code's and VASP's mean charges of an element differed by 0.01 e in the median, and by about 0.3 e at most, in perchlorates, where our DFT code's match a calculation with all the electrons."}, "notes": ["Sites are numbered by element in the order of the structure's list, and are given only where an element's atoms differ by 0.05 e or more.", "A Bader charge is not an oxidation state: in a salt it's usually smaller, and in an alloy it also counts how the atoms share the space.", "Our own script averages the atoms' charges, and gives any maximum of the density on a bond between two like atoms of a non-metal or metalloid to those atoms.", "The remaining notes are on the crystal's structure and ground state.", "The gap in r²SCAN is typically 20 to 30% too narrow, by our tests."], "structure": {"cell": {"a": 12.172}, "sites": [["Lu", "24c", 0.125, 0, 0.25], ["Ga", "16a", 0, 0, 0], ["Ga", "24d", 0.375, 0, 0.25], ["O", "96h", 0.0266, 0.0569, 0.6505]], "relaxed_in": "r²SCAN", "starting_structure": "a calculated one from the Materials Project"}, "values": {"mean_charges_e": {"Lu": 2.25, "Ga": 1.95, "O": -1.38}, "charges_of_unlike_sites_e": {"Ga1": 2.03, "Ga2": 1.9}, "mean_basin_volumes_Å3": {"Lu": 11.5, "Ga": 8.0, "O": 12.6}}, "ground_state": {"method": "r²SCAN", "program": "our DFT code", "energy_above_hull_meV_per_atom": 0, "magnetic_order": "none"}, "run_times": {"this_property": ["Our DFT code, r²SCAN single point with Bader charges (80 atoms, 4×4×4 k-mesh): 55 s on 16 vCPUs (AMD EPYC)."]}}